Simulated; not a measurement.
{"formula": "Cs2LiYCl6", "space_group": "Fm-3m", "property": "effective masses", "method": {"name": "r²SCAN+rVV10 without spin–orbit coupling or phonons, as the bare bands' conductivity masses, averaged over each edge's carriers at 300 K", "program": "The DFT code and BoltzTraP2 26.3.1", "known_error": "In our tests against HSE06 with spin–orbit coupling, r²SCAN's mean masses were 8% off for the electrons of 12 semiconductors and 13% off for the holes of nine, which were mostly too light."}, "notes": ["The distance to the next band is the least at one k-point, among the states within 0.1 eV of the edge.", "Spin–orbit coupling splits a degenerate valence top, and in our tests on nine cubic crystals made the holes' density-of-states mass 1.8 times lighter.", "The remaining notes are on the crystal's structure and ground state.", "The gap of a halide in r²SCAN+rVV10 is typically 25 to 35% too narrow, by our tests."], "values": {"electron_mass_mₑ": 1.6, "electron_density_of_states_mass_mₑ": 3.7, "effective_density_of_conduction_states_at_300_K_per_cm3": 1.8e+20, "conduction_bottom_at": "Γ", "distance_to_the_next_conduction_band_eV": 0.0, "hole_mass_mₑ": 2.1, "hole_density_of_states_mass_mₑ": 8.1, "effective_density_of_valence_states_at_300_K_per_cm3": 5.7e+20, "valence_top_at": "Γ", "distance_to_the_next_valence_band_eV": 0.0}, "structure": {"cell": {"a": 10.387}, "sites": [["Cs", "8c", 0.25, 0.25, 0.25], ["Li", "4a", 0, 0, 0], ["Y", "4b", 0.5, 0.5, 0.5], ["Cl", "24e", 0.2474, 0, 0]], "relaxed_in": "r²SCAN+rVV10", "starting_structure": "a measured one from the Crystallography Open Database"}, "ground_state": {"method": "r²SCAN+rVV10", "program": "dft", "energy_above_hull_meV_per_atom": 0, "magnetic_order": "none"}, "notes_on_the_results": {"notes": ["Three bands meet at the conduction bottom.", "Three bands meet at the valence top."]}, "run_times": {"this_property": ["r²SCAN+rVV10 single point with band energies, 2 runs (10 atoms, 3×3×3 k-mesh): 7 s (bands at 16 k-points) and 10 s (bands at 37 k-points) on 4 vCPUs (AMD EPYC).", "r²SCAN+rVV10 single point with band energies, 4 runs (10 atoms, 3×3×3 k-mesh): from 7 s (bands at 80 k-points) to 16 s (bands at 320 k-points) on 16 vCPUs (AMD EPYC), summing to 42 s.", "BoltzTraP2, band interpolation and Boltzmann transport (10 atoms, 9 bands, 262 irreducible k-points): 15 s on 4 vCPUs (AMD EPYC).", "Together these used 13 vCPU-minutes."]}}